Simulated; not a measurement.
{"formula": "Pb2O3", "space_group": "R-3", "property": "point defect", "of": {"defect": "Cl on O's site"}, "method": {"name": "r²SCAN+rVV10 supercell at one k-point, searched from several starting structures in PBEsol, corrected for its size, and set against HSE06's band edges", "program": "VASP 6.6.1, with our DFT code for the band edges and the permittivity, and pydefect 0.10.1 for the correction"}, "notes": ["Charges from +1 to −1 were calculated, in a supercell of 60 atoms whose images lie 10.6 Å apart. There, at one mean-value k-point, away from Γ, VASP relaxed eleven defect structures with PBEsol, and then, with r²SCAN+rVV10, the best at each charge that the defect held. A relaxation stops, often at its first step in the second functional, once it is predicted to gain under 4 meV more in the first or 8 meV in the second, and that gain is counted. One that runs out of steps may have up to 50 meV left. The size correction (after Kumagai and Oba) uses a static permittivity of 15.2 to 15.6 by axis.", "Only the nearest neighbours are listed, so longer bonds may be left out.", "The remaining notes are on the crystal's structure and ground state.", "The gap in r²SCAN+rVV10 is typically 20 to 30% too narrow, by our tests."], "caution": "Some of these results are doubtful; see the notes after them.", "values": {"host_band_gap_eV": 2.28, "stable_charges": [1, -1], "further_charges_may_be_stable": true, "transition_levels": [{"charges": "+1/-1", "above_valence_band_eV": 1.55, "below_conduction_band_eV": 0.73}], "formation_energy_with_fermi_level_at_valence_band_top_eV": {"+1": 0.33, "-1": 3.44}, "formation_energy_with_fermi_level_in_mid_gap_eV": 1.47, "growth_for_these_energies": {"chemical_potentials_from_elements_at_0_K_eV": {"Cl": -1.2, "O": -0.43}, "in_equilibrium_with": ["the phases into which the crystal would decompose, in its place", "Cl₂ gas at 1000 K and 1 bar", "solid PbO₂ from the Materials Project", "solid Pb₃O₄ from the Materials Project"]}}, "structure": {"cell": {"a": 5.712, "c": 17.947}, "sites": [["Pb", "6c", 0, 0, 0.1242], ["Pb", "6c", 0, 0, 0.3381], ["O", "18f", 0.0082, 0.3648, 0.9338]], "relaxed_in": "r²SCAN+rVV10", "starting_structure": "a calculated one from the Open Quantum Materials Database"}, "ground_state": {"method": "r²SCAN+rVV10", "program": "our DFT code", "energy_above_hull_meV_per_atom": 38, "magnetic_order": "none"}, "notes_on_the_results": {"notes": ["Aligned by the mean electrostatic potential, HSE06's valence-band top lies 0.38 eV below r²SCAN+rVV10's, and its conduction-band bottom 0.23 eV above r²SCAN+rVV10's, whose gap is 1.66 eV with the supercell's settings. These values leave out spin–orbit coupling, which narrows the ground state's gap by 0.06 eV. Unless it is said below, a deep level stays put while those edges move, so its depth changes by that edge's shift.", "The level (+1/−1) takes more than one electron at once, but there the charge 0 lies 0.00 eV higher with its electron self-trapped (and its self-interaction taken out), so near that a negative U isn't shown.", "At a charge of +1, it has 4 Pb at 2.63 to 2.95 Å and 1 O at 3.20 Å, where O had 4 Pb at 2.17 to 3.13 Å and 1 O at 3.23 Å, and lies 0.5 Å off the site. At a charge of −1, it has 5 Pb at 2.73 to 3.32 Å and 3 O at 3.04 to 3.31 Å, where O had 4 Pb at 2.17 to 3.13 Å and 3 O at 3.11 to 3.23 Å, and lies 0.9 Å off the site.", "By these energies the crystal can't form from O₂ at 1000 K and 1 bar (−1.10 eV for O), so, of the growths that its competing phases allow, the one that needs the least of that gas is taken, whether or not it is the best. These energies put the crystal 33 meV per atom above its competing phases of other formulas, so it is taken as level with them, which narrows the chemical potentials' range or fixes them.", "The following capture's numbers are only for information, and aren't settled, since one of its two states is never stable. At a charge of 0 the defect can capture a hole from the valence-band top, which frees 1.56 eV. The atoms then move, by 4.9 amu^½ Å in mass-weighted distance, and give 0.83 eV to phonons, so the emission peaks at 0.72 eV. Of that relaxation, 0.19 eV is the correction for the cell's size, mostly for the ions' polarisation beyond it. The motion and its forces are only those within the cell. By the forces that set off that motion, the phonons' mean energy is 46 meV, and so the Huang–Rhys factor is 18. That makes the band 0.46 eV wide at half its height in the cold, and 0.55 eV at 300 K. The two states' parabolas cross 0.16 eV up, which is the classical barrier to capture without light. Any error in HSE06's gap passes into these energies. This capture is at the level (+1/0), 1.56 eV above the valence-band top and 0.72 eV below the conduction-band bottom. That isn't among the levels above, since the state at a charge of 0 misses being stable by 0.00 eV where it comes nearest. In that state the electron traps itself. 27% of its orbital is on one Pb, with 52% in all on five O nearby. The Pb's 5 bonds to O, of 2.13 to 2.18 Å, lengthen by between 0.08 and 0.17 Å, its bond to Cl, of 2.86 Å, lengthens by 0.23 Å, and its bond to Pb, of 3.26 Å, lengthens by 0.02 Å.", "With the Fermi level at the valence-band top, the formation energy is 1.89 eV at a charge of 0. By these runs that charge is never stable.", "The remaining notes are on the crystal's structure and ground state.", "The crystal lies 38 meV per atom above another structure of this formula, one from the Materials Project in space group P2_1/c."], "on_the_method": {"known_error": "Twenty donors' levels were 0.15 eV from measured ones on average, but the seven deeper than 0.1 eV were 0.4 off and the worst 1.4; formation energies were 0.5 eV off for Schottky and Frenkel pairs, nearly all in halides, and a like calculation of neutral oxygen vacancies was 0.8 eV off."}}, "run_times": {"this_property": ["Our DFT code, r²SCAN single point, 2 runs (10 atoms): 4 s (4×4×4 k-mesh) and 11 s (245 k-points) on 4 vCPUs (AMD EPYC).", "Our DFT code, r²SCAN single point with band energies, 4 runs (10 atoms): from 5 s (100 k-points, bands at 4 k-points) to 10 s (4×4×4 k-mesh, bands at 72 k-points) on 4 vCPUs (AMD EPYC), summing to 29 s.", "Our DFT code, HSE06 single point with band energies (10 atoms, 4×4×4 k-mesh, bands at 4 k-points): 57 s on 16 vCPUs (AMD EPYC).", "Our DFT code, r²SCAN DFPT Γ-point phonons, permittivity and Born charges with their ground state (10 atoms, 98 k-points, further k-points of its own for the field's response): 32 s on 16 vCPUs (AMD EPYC).", "pydefect, finite-size charge corrections, 19 runs: 2 to 3 s each on 4 vCPUs (AMD EPYC), summing to 49 s.", "Its runs, timed or not, include those on the perfect crystal, and any on an element, but not those behind its hull of competing phases."]}}